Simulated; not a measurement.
{"formula": "HfOS", "space_group": "P2_13", "property": "point defect", "of": {"defect": "Fe on Hf's site"}, "method": {"name": "r²SCAN supercell at one k-point, searched from several starting structures in PBEsol, relaxed in VASP, given its energies by single points in our DFT code, corrected for its size, and set against HSE06's band edges", "program": "VASP 6.6.1 for the supercells' structures, with our DFT code for their energies, our DFT code for the band edges and the permittivity, and pydefect 0.10.1 for the correction", "known_error": "Twenty-nine levels of Ti to Cu, nearly all in tetrahedral semiconductors, were 0.2 eV from measured ones on average, but both in gaps of over 3.5 eV were 0.8 too high; formation energies were 0.5 eV off for Schottky and Frenkel pairs, nearly all in halides, and a like calculation of neutral oxygen vacancies was 0.8 eV off. All those tests but the oxygen vacancies' had VASP's energies for the supercells, and not our DFT code's. The cells weren't relaxed again in our DFT code, which would usually change the energies only slightly. A capture's relaxation and emission peak are more sensitive to that."}, "notes": ["Those differ slightly, which adds to the error of any difference between the runs, and can by itself fail a check.", "The remaining notes are on the crystal's structure and ground state.", "The gap in r²SCAN is typically 20 to 30% too narrow, by our tests.", "With spin–orbit coupling a gap in r²SCAN is usually too narrow, so it needn't be nearer the real one than the gap without."], "caution": "Some of these results are doubtful; see the notes after them.", "values": {"host_band_gap_eV": 4.01, "stable_charges": [0, -1, -2, -3], "transition_levels": [{"charges": "0/-1", "above_valence_band_eV": 0.55, "below_conduction_band_eV": 3.46}, {"charges": "-1/-2", "above_valence_band_eV": 2.46, "below_conduction_band_eV": 1.55}, {"charges": "-2/-3", "above_valence_band_eV": 3.97, "below_conduction_band_eV": 0.04}], "formation_energy_with_fermi_level_at_valence_band_top_eV": {"+2": 3.87, "+1": 3.58, "0": 3.46, "-1": 4.01, "-2": 6.47, "-3": 10.44, "-4": 14.96}, "formation_energy_with_fermi_level_in_mid_gap_eV": 2.0, "growth_for_these_energies": {"favours_the_defect": "most", "chemical_potentials_from_elements_at_0_K_eV": {"Fe": -0.79, "Hf": -4.67}, "in_equilibrium_with": ["solid HfO₂ from the Materials Project", "solid FeS₂ from the Materials Project"]}, "unpaired_electrons": {"0": 4, "-1": 5, "-2": 4, "-3": 3}, "capture_of_a_carrier": {"charge_before": -2, "captures": "hole", "zero_phonon_line_eV": 2.46, "relaxation_energy_eV": 0.41, "mean_phonon_energy_meV": 50, "huang_rhys_factor": null, "classical_barrier_to_nonradiative_capture_eV": null, "emission_peak_if_radiative_eV": 2.05, "emission_width_at_300_K_eV": 0.39}}, "structure": {"cell": {"a": 5.681}, "sites": [["Hf", "4a", 0.32, 0.32, 0.32], ["O", "4a", 0.9048, 0.9048, 0.9048], ["S", "4a", 0.5812, 0.5812, 0.5812]], "relaxed_in": "r²SCAN", "starting_structure": "a calculated one from the Materials Project"}, "ground_state": {"method": "r²SCAN", "program": "our DFT code", "energy_above_hull_meV_per_atom": 0, "magnetic_order": "none"}, "notes_on_the_results": {"notes": ["Charges from +2 to −4 were calculated, in a supercell of 48 atoms whose images lie 9.8 Å apart. There, at one mean-value k-point, away from Γ, VASP relaxed 35 defect structures with PBEsol, and then, with r²SCAN, the best at each charge that the defect held. A relaxation stops, often at its first step in the second functional, once it is predicted to gain under 4 meV more in the first or 8 meV in the second, and that gain is counted. One that runs out of steps may have up to 50 meV left. The size correction (after Kumagai and Oba) uses a static permittivity of 15.4.", "Aligned by the mean electrostatic potential, HSE06's valence-band top lies 0.40 eV below r²SCAN's, and its conduction-band bottom 0.33 eV above r²SCAN's, whose gap is 3.28 eV with the supercell's settings. These values leave out spin–orbit coupling, which narrows the ground state's gap by 0.11 eV. Unless it is said below, a deep level stays put while those edges move, so its depth changes by that edge's shift.", "The formation energies and levels are from single points in our DFT code with r²SCAN, at the same k-point, on the structures that VASP relaxed: the perfect cell's and the defect's at charges of +2, +1, 0, −1, −2, −3 and −4. The elements' energies are our DFT code's too, as the chemical potentials are. The structures, the spins, the orbitals that decide which states count and the relaxation that follows a capture are VASP's. So are r²SCAN's own gap and band edges above.", "No positive state was found to be stable in the gap (though the crossing (+1/0) lies only 0.12 eV inside the valence band).", "At a charge of −2, with four unpaired electrons and 93% of the atoms' spin on one Fe, it has 3 O at 2.15 to 2.19 Å and 4 S at 2.66 to 2.69 Å, where Hf had 3 O at 2.08 Å and 4 S at 2.57 to 2.71 Å. At a charge of −3, with three unpaired electrons and 92% of the atoms' spin on one Fe, it has 3 O at 2.33 to 2.38 Å and 3 S at 2.44 to 2.47 Å, where Hf had 3 O at 2.08 Å and 4 S at 2.57 to 2.71 Å (of which 1 S is now 3.29 Å away), and lies 0.6 Å off the site. At a charge of −1, with five unpaired electrons and 84% of the atoms' spin on one Fe, it has 3 O at 2.07 Å and 4 S at 2.53 to 2.72 Å, where Hf had 3 O at 2.08 Å and 4 S at 2.57 to 2.71 Å. At a charge of 0, with four unpaired electrons and 82% of the atoms' spin on one Fe, it has 3 O at 1.99 to 2.08 Å and 4 S at 2.47 to 2.78 Å, where Hf had 3 O at 2.08 Å and 4 S at 2.57 to 2.71 Å.", "At a charge of −2 the defect can capture a hole from the valence-band top, which frees 2.46 eV. The atoms then move, by 1.7 amu^½ Å in mass-weighted distance, and give 0.41 eV to phonons, so the emission peaks at 2.05 eV. Of that relaxation, 0.17 eV is the correction for the cell's size, mostly for the ions' polarisation beyond it. The motion and its forces are only those within the cell. By the forces that set off that motion, the phonons' mean energy is 50 meV. That makes the band 0.33 eV wide at half its height in the cold, and 0.39 eV at 300 K. The classical barrier to capture and the Huang–Rhys factor are too sensitive to the small forces that were left on the initial structure to be given. Any error in HSE06's gap passes into these energies. Stiff modes rule the phonons' mean energy, so a Huang–Rhys factor made from it would be a lower bound. This isn't the light of a transition within Fe's own d or f shells, which wasn't calculated. In our tests in GaN, this method's emission peaks were 0.15 to 0.9 eV too low.", "Where Fe has a partly filled d or f shell, its levels are less sure, since r²SCAN misplaces such a shell. That near the conduction-band bottom, and at so high a charge, (−2/−3) may not lie in the gap at all, given the error of the correction for the cell's size.", "O₂ is taken as no richer than at 1000 K and 1 bar, and all else is at 0 K. With the Fermi level less than 0.78 eV below the conduction-band bottom its energy is below zero, so it would form until it had pushed the Fermi level back.", "At a charge of +2, +1 and −4, where it isn't stable, the last carriers may be the band's own, which only so small a cell holds near the defect. The size correction reaches 2.4 eV, so the energy at a charge of −4 is less sure. The level (−2/−3) lies inside r²SCAN's own conduction band, and would leave the gap if it moved with that edge to HSE06's. Only the nearest neighbours are listed, so longer bonds may be left out. HSE06 often makes so wide a gap too narrow, by a few tenths of an eV or, in the widest, by over 2 eV, so levels may lie further from one edge or both than is given, and one just inside the true gap may be missed. The edges' error also passes into the formation energies of charged states, and of those with a shallow or localised carrier.", "The remaining notes are on the crystal's structure and ground state.", "Learned potentials relaxed some other structures of this formula and put them higher, and DFT didn't calculate them, so one may still be lower."]}, "run_times": {"this_property": ["Our DFT code, r²SCAN single point (12 atoms, 54 k-points): 14 s on 4 vCPUs (Intel Xeon).", "Our DFT code, HSE06 single point with band energies (12 atoms, 32 k-points, bands at 2 k-points): 25 s on 16 vCPUs (AMD EPYC).", "Our DFT code, r²SCAN single point with band energies (12 atoms, 5×5×5 k-mesh, bands at 4 k-points): 9 s on 4 vCPUs (AMD EPYC).", "Our DFT code, r²SCAN DFPT Γ-point phonons, permittivity and Born charges with their ground state (12 atoms, 54 k-points, further k-points of its own for the field's response): 19 s on 16 vCPUs (AMD EPYC).", "pydefect, finite-size charge corrections, 39 runs: 1 to 4 s each on 4 vCPUs, summing to 1.8 min.", "Our DFT code, r²SCAN single point, 8 runs (48 atoms, 1 k-point): from 23 s to 1.9 min (spin-polarised, charged cell) on 4 vCPUs (Intel Xeon), summing to 10 min.", "Its runs, timed or not, include those on the perfect crystal, and any on an element, but not those behind its hull of competing phases."]}}